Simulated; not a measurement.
{"formula": "K2Po5", "space_group": "C2/m", "property": "band gap", "method": {"name": "HSE06, without phonons or spin–orbit coupling, but for the values that name the coupling", "program": "dft", "known_error": "In our tests HSE06 closed several narrow gaps, of up to 0.3 eV, and an optical one of 0.75 eV. A zero can also be false where the real crystal has a lower symmetry."}, "notes": ["The calculation keeps the crystal's symmetry, so it could miss a gap that needs orbitals or charges to order, or atoms to pair.", "The remaining notes are on the crystal's structure and ground state.", "Nearly all the compounds of Po from which the hull is built are copies of like elements' compounds, so a missing competing phase is likelier than usual."], "values": {"band_gap_eV": 0.0, "band_gap_with_spin_orbit_eV": 0.0}, "structure": {"cell": {"a": 11.324, "b": 9.051, "c": 6.13, "beta": 117.08}, "sites": [["K", "4i", 0.3038, 0, 0.6352], ["Po", "2a", 0, 0, 0], ["Po", "8j", 0.0986, 0.2594, 0.7732]], "relaxed_in": "r²SCAN+rVV10", "starting_structure": "a guess, made by putting other elements into another crystal's structure, with its cell estimated from like compounds, by learned potentials and a fit to DFT's volumes"}, "ground_state": {"method": "r²SCAN+rVV10", "program": "dft", "energy_above_hull_meV_per_atom": 15, "band_gap_eV": 0.0, "band_gap_with_spin_orbit_eV": 0.0, "magnetic_order": "none"}, "notes_on_the_results": {"notes": ["The valence and conduction bands overlap, by at least 0.35 eV.", "When HSE06 is made self-consistent with spin–orbit coupling, any gap is still under 0.05 eV."]}, "run_times": {"this_property": ["HSE06 single point with band energies (7 atoms, 75 k-points, bands at 9 k-points): 56 s on 16 vCPUs (Intel Xeon).", "HSE06+SOC single point with band energies (7 atoms, 75 k-points, bands at 3 k-points): 47 min on 32 vCPUs (Intel Xeon).", "Together these used 26 vCPU-hours."]}}